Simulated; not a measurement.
{"formula": "Ca2Au4Al3Sn", "space_group": "P-4m2", "property": "orbital make-up of the electronic states", "method": {"name": "r²SCAN, with Löwdin's projections of the states", "program": "our DFT code", "known_error": "In our tests on 61 crystals, our DFT code and VASP agreed within 0.05 eV on a centre and 1 point on a share nine times in ten, but another choice of orbitals often changes a share by 10 to 60% of itself, and typically moves a centre by 0.1 eV, or by 0.3 for an early metal's d and 0.7 for a metal's p."}, "notes": ["Our DFT code projects the states on free atoms' orbitals, made orthogonal by Löwdin's method, and our own script averages over energy, so counts and shares are approximate.", "A shell's centre is the mean energy of the middle 80% of its filled states, over all its element's atoms, and its marks are the means around their 10% and 90% points. Its count includes its share of the bonds, so a formally empty shell has one too.", "Energies are from the Fermi level, and states are counted down to −12 eV, or −17 for Al 3p, Sn 5s and Sn 5p. A shell may have gaps between its marks, so its centre is a mean and needn't be a level. Weight in a distant band can pull a mark far out, and the centre too.", "Densities of states are of both spins, and are converged to about 5%, except beside narrow peaks and in dips. Those at the Fermi level are averaged over about 0.1 eV, so beside a steep edge they take in its tail.", "The rest of the states lies in shells that aren't named, such as most elements' outer s, or in no orbital, as between the atoms. Most metals' empty p shells aren't projected on, so their neighbours' counts and shares take in part of that weight.", "The empty d shell of Ca is projected on for the shares, and not for the counts.", "The d shell of Ca is wide enough to take in part of the neighbours' states, so its weight at the Fermi level can be too high.", "These states are calculated without spin–orbit coupling, which would split Au 5d and Sn 5p."], "structure": {"cell": {"a": 4.393, "c": 10.874}, "sites": [["Ca", "2g", 0, 0.5, 0.2423], ["Au", "1a", 0, 0, 0], ["Au", "1b", 0.5, 0.5, 0], ["Au", "2g", 0, 0.5, 0.6497], ["Al", "1c", 0.5, 0.5, 0.5], ["Al", "2g", 0, 0.5, 0.878], ["Sn", "1d", 0, 0, 0.5]], "relaxed_in": "r²SCAN", "starting_structure": "a calculated one from the Alexandria database"}, "values": {"filled_shells": {"Au 5d": {"electrons_per_atom": 9.6, "centre_eV": -5.45, "lower_mark_eV": -6.6, "upper_mark_eV": -4.2}, "Al 3p": {"electrons_per_atom": 2.6, "centre_eV": -3.24, "lower_mark_eV": -7.2, "upper_mark_eV": -0.4}, "Sn 5s": {"electrons_per_atom": 1.5, "centre_eV": -7.87, "lower_mark_eV": -10.3, "upper_mark_eV": -2.5}, "Sn 5p": {"electrons_per_atom": 3.1, "centre_eV": -3.51, "lower_mark_eV": -7.2, "upper_mark_eV": -0.7}}, "states_at_the_fermi_level_per_eV_per_atom": 0.38, "mean_states_per_eV_per_atom_in_ranges_from_the_fermi_level": {"−1.5 to 0 eV": 0.38, "−0.3 to 0 eV": 0.36, "0 to 0.3 eV": 0.38, "0 to 1.5 eV": 0.35}, "shares_at_the_fermi_level_percent": {"Al 3p": 41, "Ca 3d": 21, "Au 5d": 10, "Sn 5p": 8, "Sn 5s": 1, "the rest": 19}, "states_at_the_fermi_level_per_eV_per_atom_of_its_element": {"Ca 3d": 0.4, "Au 5d": 0.093, "Al 3p": 0.51, "Sn 5s": 0.038, "Sn 5p": 0.29}}, "ground_state": {"method": "r²SCAN", "program": "our DFT code", "energy_above_hull_meV_per_atom": 49, "magnetic_order": "none"}, "notes_on_the_results": {"notes": ["Within 1.5 eV of the Fermi level the density of states, per eV and atom and averaged over about 0.1 eV, is highest (0.42) at −0.55 eV. Within 1.5 eV of the Fermi level it is lowest (0.30) at +1.00 eV."]}, "run_times": {"this_property": ["Our DFT code, r²SCAN single point with density of states, 2 runs (10 atoms, 256 k-points, 1,350-point k-mesh for the density of states): 25 to 32 s each on 16 vCPUs (AMD EPYC).", "Of these, the runs added for the analysis of the shells (methods run: r²SCAN) used 6.7 vCPU-minutes.", "Of these, the runs added for the analysis of the Fermi level (methods run: r²SCAN) used 8.5 vCPU-minutes.", "A calculation may also rest on runs that weren't added for it."]}}